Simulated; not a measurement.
{"formula": "Y6Al2ON", "space_group": "Fm-3m", "property": "optical response and colour of a metal", "method": {"name": "r²SCAN", "program": "dft", "known_error": "In our tests on 21 metals, its reflectance near 633 nm missed the measured one by 4 percentage points in the median, but by 19 to 28 in copper, TiN and AuAl₂, and in an earlier test by 38 in VN."}, "notes": ["The spectrum is that of independent particles, without local fields or spin–orbit coupling. The free electrons' damping isn't calculated, but taken as 0.1 eV. The transitions between bands are smeared by 0.1 eV, and their lifetimes, which would smooth peaks and dips, are left out.", "A reflectance is a flat surface's at normal incidence, and the colour is that of its mirror reflection in daylight. They and ε are means over polarisations. The film is free-standing and has that mean ε, and the sunlight is AM1.5G. The sphere is far smaller than the wavelength, and a value for a range is a mean over photon energy. The dip is the lowest clear local minimum from 390 to 750 nm, and its place is only rough.", "The lowest plasmon is taken as the first energy at which ε₁ rises through zero with an ε₂ under 2, or under 5 if that zero is sharp. The strongest peak of energy loss can lie far higher."], "structure": {"cell": {"a": 9.483}, "sites": [["Y", "24e", 0.2519, 0, 0], ["Al", "8c", 0.25, 0.25, 0.25], ["O", "4a", 0, 0, 0], ["N", "4b", 0.5, 0.5, 0.5]], "relaxed_in": "r²SCAN", "starting_structure": "a calculated one from the Alexandria database"}, "values": {"unscreened_plasma_energy_of_free_electrons_eV": 3.42, "lowest_plasmon_eV": 0.76, "interband_onset_eV": null, "width_of_clear_window_above_plasmon_eV": 0.06, "reflectance_percent": {"450 nm": 60, "550 nm": 56, "633 nm": 62, "650 nm": 61}, "permittivity_at_633_nm": {"ε1": -0.37, "ε2": 33}, "dip_in_reflectance": {"wavelength_nm": 520, "reflectance_percent": 54}, "interband_ε2": {"0.5 eV": 3.1, "0.75 eV": 0.89, "1 eV": 5.8, "1.25 eV": 14, "1.5 eV": 19, "2 eV": 31, "3 eV": 8.8, "5 eV": 5.8}, "plasmonic_quality_−ε1/ε2_at_633_nm": 0.01, "colour_CIELAB": {"L*": 81, "a*": 5, "b*": 0, "C*": 5}, "sunlight_absorbed_by_an_opaque_piece_percent": 48, "daylight_through_a_10_nm_film_percent": 21, "absorption_of_a_small_sphere_in_water_um2_per_um3": {"400 to 700 nm": 17, "700 to 1350 nm": 2.9}, "mean_interband_ε2_from_800_to_2500_nm": 8.2}, "ground_state": {"method": "r²SCAN", "program": "dft", "energy_above_hull_meV_per_atom": 0, "magnetic_order": "none"}, "notes_on_the_results": {"notes": ["With the transitions between bands, the lowest plasmon lies at 0.76 eV, where the mean ε₁ rises through zero and ε₂, with the free electrons' part, is 3.5. With such a loss a zero counts only if its width is under a fifth of its energy, and this one's width is 0.09 eV, which depends on the assumed damping.", "Up to 8 eV, the mean ε₂ of the transitions between bands has local peaks of 35 at 1.9 eV and 5.0 at 7.1 eV. It is already over 1 at 0.3 eV, the lowest energy that is looked at, so no onset is given. It stays under 1 from the plasmon up to 0.82 eV, which is a clear window of 0.06 eV, less than the transitions are smeared by.", "Between 0.5 and 5 eV, a small sphere of it in water absorbs with its most prominent peak at 0.72 eV, where its cross-section for each volume is 19 μm² per μm³ and ε is −3.0 + 4.0i. By 5 eV that cross-section has risen further, to 70. The sphere's plasmon needs ε₁ near −3.5 and a small ε₂."]}, "run_times": {"this_property": ["r²SCAN single point with independent-particle optics (10 atoms, 7×7×7 k-mesh, 91 empty bands): 11 min on 4 vCPUs (AMD EPYC)."]}}